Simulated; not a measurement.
{"formula": "Y2O3", "space_group": "Pnma", "property": "surface energy and band edges", "of": {"face": "(1 0 0)", "termination": "O, with 2 O at 0.65 Å beneath it as cut"}, "method": {"name": "r²SCAN on a slab, with HSE06 for the band edges that are marked so", "program": "dft", "known_error": "In our tests on ten faces, ionisation energies were on average 0.4 eV off in HSE06 and 0.8 in r²SCAN, and up to 1.1 and 1.7 too low (MgO), and seven faces' affinities 0.3 and 0.4 eV off on average, and up to 0.9 and 1.2; the surface energy is untested."}, "notes": ["The band edges are the crystal's own, and leave out the face's states in the gap.", "The cut breaks 23.3 Y–O (2.36 to 2.60 Å) bonds per nm², for the two new faces together.", "The slab is bare and stoichiometric. A learned potential (PET-OMat) chose its cut and starting positions, from which r²SCAN relaxed it, with its middle held. A reconstruction may have been missed.", "The remaining notes are on the crystal's structure and ground state.", "The gap in r²SCAN is typically 20 to 30% too narrow, by our tests."], "caution": "The crystal's structure or ground state is in some doubt; see the notes after the results.", "structure": {"cell": {"a": 5.975, "b": 3.315, "c": 12.926}, "sites": [["Y", "4c", 0.1822, 0.25, 0.198], ["Y", "4c", 0.2594, 0.25, 0.9492], ["O", "4c", 0.0255, 0.25, 0.3916], ["O", "4c", 0.1287, 0.25, 0.7806], ["O", "4c", 0.3614, 0.25, 0.5631]], "relaxed_in": "r²SCAN", "starting_structure": "a calculated one from the Materials Cloud three-dimensional crystals database, as copied in the data set Massive Atomic Diversity", "slab": {"atoms": 60, "thickness_A": 17.9, "surface_cell": {"a": 3.31, "b": 12.93, "gamma": 90.0}}}, "values": {"surface_energy_J_per_m2": 0.91, "ionisation_energy_eV": 6.4, "electron_affinity_eV": 3.1, "ionisation_energy_hse06_eV": 7.11, "electron_affinity_hse06_eV": 2.83, "gap_at_face_eV": 3.18, "filled_surface_states_above_valence_top_eV": 0.12, "tensile_surface_stress_averaged_over_directions_N_per_m": 1.6, "outer_atoms_move_out_from_slab_middle_A": {"O": -0.3}}, "measured": ["Measured on Y2O3 (Ia-3): electron affinity 1.84 eV.", "Measured on Y2O3 (cubic, Ia-3): mean surface energy 1.66 J/m² (surface enthalpy)."], "ground_state": {"method": "r²SCAN", "program": "dft", "energy_above_hull_meV_per_atom": 101, "magnetic_order": "none"}, "notes_on_the_results": {"notes": ["The remaining notes are on the crystal's structure and ground state.", "The crystal lies 101 meV per atom above another structure of this formula, a measured one (COD 1513300) in space group Ia-3."]}, "run_times": {"this_property": ["The learned potential PET-OMat, first guess at the structure, which DFT may not use (20 atoms): 13 s on 4 vCPUs (AMD EPYC).", "The learned potential PET-OMat, screening and relaxations of candidate slabs, 3 runs (at most 128 atoms): from 90 s (1 face) to 8.3 min (16 faces) on 16 vCPUs, summing to 13 min.", "r²SCAN relaxation in a fixed cell (40 atoms, 10 k-points, cell with vacuum, 6 steps): 36 s on 4 vCPUs (AMD EPYC 9R45).", "r²SCAN relaxation in a fixed cell, 5 runs (cell with vacuum): from 22 s (60 atoms, 5 k-points, 7 steps) to 55 s (60 atoms, 10 k-points, 6 steps) on 16 vCPUs, summing to 2.7 min.", "r²SCAN single point, 6 runs: from 17 s (20 atoms, 70 k-points) to 47 s (40 atoms, 14 k-points, cell with vacuum) on 4 vCPUs (Intel Xeon), summing to 2.7 min.", "r²SCAN single point, 6 runs (cell with vacuum): from 8 s (40 atoms, 14 k-points) to 78 s (60 atoms, 14 k-points) on 16 vCPUs, summing to 3.0 min.", "r²SCAN single point with band energies, 3 runs (14 k-points, bands at 23 k-points, cell with vacuum): from 32 s (60 atoms) to 2.6 min (100 atoms) on 16 vCPUs, summing to 4.1 min.", "r²SCAN single point with band energies, 2 runs (20 atoms, bands at 1 k-point): 17 s (24 k-points) and 17 s (30 k-points) on 4 vCPUs (Intel Xeon).", "HSE06 single point with band energies (20 atoms, 24 k-points, bands at 2 k-points): 25 s on 16 vCPUs (Intel Xeon).", "HSE06 single point, 3 runs (4 k-points, cell with vacuum): from 19 s to 1.8 min (both of those: 40 atoms) on 16 vCPUs, summing to 3.9 min.", "Together these used 7.4 vCPU-hours.", "These runs were for 3 cuts of its faces together."]}}